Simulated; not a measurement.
{"property": "capture of carriers at a defect's level", "host": "4H-SiC", "formula": "SiC", "space_group": "P6_3mc", "defect": "Ca on a site of Si", "symbol": "Ca_Si", "level": "(0/-1)", "lies_on": "the quasi-cubic site of Si", "series": ["Capture at the levels of Ca_Si in 4H-SiC", "Capture at the (0/-1) level of Ca_Si in 4H-SiC, alone and with a neighbouring defect", "Capture at the (0/-1) level of defects on a site of Si in 4H-SiC", "Capture at the (0/-1) level of Ca on a group-IV site, in several hosts"], "method": "Every value is calculated by DFT, and not measured, in our plane-wave PAW DFT code. Each is under its method's name: the screened hybrid HSE06; DD-r²SCAN, which is r²SCAN with a share of 1/ε∞ = 0.151 of unscreened exact exchange; the middle-range hybrid HISS; or plain r²SCAN, whose gap is too narrow. The cell has 160 sites, on r²SCAN's lattice, with a shifted 2×2×2 k-mesh and smooth cutoffs centred on 390 eV (HSE06, DD-r²SCAN, HISS and r²SCAN). Each charge's start came from a search of many sites, shapes and spins in r²SCAN and HSE06. HSE06 relaxed those starts. To find two states that a downhill path joins, one charge's structure is then given the other charge and relaxed. Each method relaxed both states at those spins, and followed each along the line through the minima, with closed shells kept unpolarised. Lower electronic states were searched for at both minima's structures, and not at the other points. The points take a looser SCF tolerance than the default, which moved a test's energy by under 0.2 meV. Where the carrier leaves its orbital on the defect, the difference of the two curves is extended as a straight line. Levels have Kumagai and Oba's correction (Phys. Rev. B 89, 195205), and count from that method's own band edges. The ions beyond the cell are added, as a second vibration that a point charge displaces, to the relaxation energies, Huang–Rhys factors, light, barriers and cross-sections. Cross-sections follow Alkauskas, Yan and Van de Walle (Phys. Rev. B 90, 075202), on each method's anharmonic curves. All take HSE06's electron–phonon coupling with the bands within 26 meV of the edge, uncorrected for the cell's charge, and a point charge's Sommerfeld factor at HSE06's harmonic mean mass. That analysis is by our own code. There is no spin–orbit coupling, dispersion term, vibrational entropy or narrowing of the gap by vibrations.", "lab_check": {"result": "This kind missed most of the marks that were set before it was compared with measurements. Only its levels passed. The figures are HSE06's, mostly for Si, Ge and GaN, and no gate oxide or silicon nitride was checked.", "levels": "Passed in HSE06 and DD-r²SCAN, and missed in the other two. 55 of 57 were found, and missed by 0.13 eV on average (10% of the gap), and by up to 0.67. DD-r²SCAN's missed by 0.13, HISS's by 0.18 and r²SCAN's by 0.28. Differences within a host missed by 0.14 eV, which is 90% of their mean size, though those over 0.2 eV had the right sign in 93% of pairs. The only three in oxides (Ga₂O₃ and ZnO) were all about 0.4 eV too shallow (34 to 71% of their depth). HSE06's gaps of GaN and AlN are 8% too narrow, and the other hybrids' 5 to 16% too wide. Oxides' gaps may be further off.", "relaxation_energies": "Missed. 20 were too large by 0.17 eV on average (53% of the measured mean), as an offset and not a factor, and the other hybrids' were larger still. In GaN about 0.07 eV of that comes from how the measured ones are defined. Changes within a host were good to 28%, and those over 0.1 eV had the right sign in 96% of pairs. Ten phonon energies were 37% too low, largely as they leave out the ions beyond the cell.", "light": "Missed. All 16 energies were too low, by 0.45 eV on average (17%; DD-r²SCAN's missed by 12% and HISS's by 11%) and by up to 1.3 in ZnO, though changes over 0.2 eV within a host all had the right sign. Ten widths in GaN were within 11% on average, but their order was unreliable.", "cross_sections": "Missed badly. 30 of 44 got a value. The 16 that release under three times their relaxation energy were off by a median factor of 10, and by up to 10⁵. The other 14 were off by a median factor of about 6,000, and by up to 10¹⁰ or more, nearly all too low, as were all 7 at attractive centres.", "barriers": "Missed. The cross-sections' own had a value for only 11, which missed by 0.02 eV on average, or as much as their size. Of the 16 classical barriers on the curves, 8 were under 0.1 eV, and the rest were 0.12 to 2.3 eV. So a high barrier or a small cross-section here doesn't show that the real capture is slow."}, "known_error": "A random sample, of 69 levels of 25 defects, was repeated in HSE06 in a cell about twice as large, at one k-point. In gaps over 2 eV the levels moved by 0.3% of the gap on average, the relaxation energies by 1.5% of their mean and the barriers by 5% of theirs. In narrower gaps those were 1.3%, 7% and 27%, the last mostly in a few cases. Cross-sections typically moved under twofold, but at worst by over 10⁵ (in Ge). By the later, fuller set of those repeats, about one in nine distances between the minima, and one in seven Huang–Rhys factors, moved by 10% or more. Searching 26 crossings in all coordinates changed their barriers by about 20% of their mean, and lowered 5 by over 0.1 eV. In a small cell, VASP's HSE06 repeated 172 sums of the two relaxation energies to 0.3% of their mean in the wider gaps, and to 0.5% in the narrower. In one more it ended in another electronic state, and was 55% higher. A barrier that rests on an extended curve is rough. Searching 47 defects again, with three times the random moves, found a state that was over 0.1 eV lower at 5 of their 154 stable charges (3%), all in oxides.", "definitions": "Q is the mass-weighted distance along the straight line from the higher charge's minimum (x = 0) to the lower's (x = 1). A charge's relaxation energy is its energy at the other's structure above its own minimum. Its phonon energy is from the cell's curvature along Q about that minimum, and its Huang–Rhys factor counts the phonons in its relaxation. A barrier on the curves is the least classical energy at which the two states meet, with the carrier at its band's edge. Tunnelling or a crossing off the line can make a real activation energy far lower, and a repulsive centre's field adds to it. Marcus's is (released − λ)²/4λ, for the mean relaxation energy λ, where the two are within twofold. A capture is inverted if it releases more than the final charge's relaxation energy. Light's energies are vertical ones, between the level and that band's edge. They're given where they lie in the gap and both charges keep the carrier on the defect, and don't show that it glows. A width is at half height, for a Gaussian. It takes one vibration along the line for all those in the cell, and so is narrower than they would give wherever soft and stiff ones both take part. A cross-section is for direct capture by many phonons alone, into one final structure, and is the coefficient over √(3kT/m), with the density-of-states mass. It leaves out capture through excited or hydrogen-like states, other vibrations, Auger capture and light, so a real one can be far larger. The carrier is taken to be in its band, though many oxides trap holes by themselves. A host's atom between the sites, with an empty site beside it, has sometimes just swung aside by about 1 Å, with its bonds whole. A small v is a vacancy.", "notes_with_values_in_HSE06_unless_they_name_another_method": ["Some of these results are doubtful; see the notes after them."], "band_gap_eV": {"HSE06": 3.14, "DD-r²SCAN": 3.5, "HISS": 3.68, "r²SCAN": 2.61}, "level_above_valence_band_eV": {"HSE06": 1.07, "DD-r²SCAN": 1.26, "HISS": 1.38, "r²SCAN": 0.79}, "distance_between_the_minima_u½Å": {"HSE06": 1.09, "DD-r²SCAN": 1.11, "HISS": 1.13, "r²SCAN": 1.01}, "longest_move_of_an_atom_Å": {"HSE06": 0.11, "DD-r²SCAN": 0.11, "HISS": 0.11, "r²SCAN": 0.1}, "part_of_each_relaxation_energy_from_ions_beyond_the_cell_eV": 0.09, "states": [{"charge": 0, "net_spin_μB": 2, "structure_in_HSE06": "One Ca lies on a 4-fold site of Si, with 5 C at 2.23 to 2.90 Å.", "relaxation_energy_eV": {"HSE06": 0.36, "DD-r²SCAN": 0.41, "HISS": 0.49, "r²SCAN": 0.28}, "phonon_energy_meV": {"HSE06": 47, "DD-r²SCAN": 48, "HISS": 52, "r²SCAN": 41}, "Huang_Rhys_factor": {"HSE06": 6.5, "DD-r²SCAN": 7.3, "HISS": 8.5, "r²SCAN": 5.3}}, {"charge": -1, "net_spin_μB": 1, "structure_in_HSE06": "One Ca lies on a 4-fold site of Si, with 5 C at 2.24 to 2.96 Å.", "relaxation_energy_eV": {"HSE06": 0.39, "DD-r²SCAN": 0.43, "HISS": 0.51, "r²SCAN": 0.27}, "phonon_energy_meV": {"HSE06": 49, "DD-r²SCAN": 50, "HISS": 54, "r²SCAN": 45}, "Huang_Rhys_factor": {"HSE06": 6.8, "DD-r²SCAN": 7.5, "HISS": 8.5, "r²SCAN": 4.9}}], "electron_capture": {"reaction": "Ca_Si(0) + e⁻ → Ca_Si(-1)", "centre": "neutral", "energy_released_eV": {"HSE06": 2.07, "DD-r²SCAN": 2.24, "HISS": 2.3, "r²SCAN": 1.82}, "barrier_rests_on_an_extended_curve_in": "HSE06, DD-r²SCAN, HISS and r²SCAN", "barrier_on_the_curves_eV": {"HSE06": "1.8 to over 2.5, by where the extension begins", "r²SCAN": "over 2.5"}, "Marcus's_barrier_eV": {"HSE06": 1.92, "DD-r²SCAN": 2.0, "HISS": 1.62, "r²SCAN": 2.17}, "emitted_light_eV": {"HSE06": 1.68, "DD-r²SCAN": 1.81, "HISS": 1.79, "r²SCAN": 1.55}, "its_width_at_0_K_eV": {"DD-r²SCAN": 0.36, "HISS": 0.42, "r²SCAN": 0.28}, "absorbed_light_that_frees_the_carrier_eV": {"HSE06": 2.43, "DD-r²SCAN": 2.65, "HISS": 2.8, "r²SCAN": 2.1}, "doubts_on_the_cross_section": "The coupling was taken at a minimum beyond the stretch over which the curves follow one orbital, so it may be another orbital's.", "direct_multiphonon_cross_section_at_300_K_cm²": {"DD-r²SCAN": "under 1e-24", "HISS": "under 1e-24", "r²SCAN": "under 1e-24"}, "in_HSE06": {"coupling_eV_per_u½Å": 0.019, "coupling_taken_at": "Ca_Si(-1)", "Sommerfeld_factor_at_300_K": 1.0}}, "hole_capture": {"reaction": "Ca_Si(-1) + h⁺ → Ca_Si(0)", "centre": "attractive", "energy_released_eV": {"HSE06": 1.07, "DD-r²SCAN": 1.26, "HISS": 1.38, "r²SCAN": 0.79}, "barrier_rests_on_an_extended_curve_in": "HSE06, DD-r²SCAN, HISS and r²SCAN", "barrier_on_the_curves_eV": {"HSE06": "0.3 to 0.6, by where the extension begins", "DD-r²SCAN": "0.5 to 0.7, by where the extension begins"}, "Marcus's_barrier_eV": {"HSE06": 0.33, "DD-r²SCAN": 0.42, "HISS": 0.39, "r²SCAN": 0.24}, "emitted_light_eV": {"HSE06": 0.71, "DD-r²SCAN": 0.85, "HISS": 0.89, "r²SCAN": 0.51}, "its_width_at_0_K_eV": {"DD-r²SCAN": 0.33, "HISS": 0.41, "r²SCAN": 0.3}, "absorbed_light_that_frees_the_carrier_eV": {"HSE06": 1.46, "DD-r²SCAN": 1.69, "HISS": 1.89, "r²SCAN": 1.06}, "doubts_on_the_cross_section": "The coupling was taken at a minimum beyond the stretch over which the curves follow one orbital, so it may be another orbital's. An attractive centre often captures much faster through its hydrogen-like states.", "direct_multiphonon_cross_section_at_300_K_cm²": {"HISS": 1.6e-16, "r²SCAN": 2.6e-15}, "in_HSE06": {"coupling_eV_per_u½Å": 0.05, "coupling_taken_at": "Ca_Si(0)", "Sommerfeld_factor_at_300_K": 13.0}}, "agreement_between_methods": {"the_level_lies": {"in the gap's lower half": "HSE06, DD-r²SCAN, HISS and r²SCAN"}, "the_lower_barrier_on_the_curves_is": {"the hole's": "HISS and r²SCAN"}, "the_electron's_capture_is": {"inverted": "HSE06, DD-r²SCAN, HISS and r²SCAN"}, "the_hole's_capture_is": {"inverted": "HSE06, DD-r²SCAN, HISS and r²SCAN"}, "range_of_λ_among_the_hybrids_as_percent_of_its_mean": 29}, "atoms_in_HSE06": {"orbital_that_takes_the_carrier": "By Löwdin's projections at x = 0.5 and one k-point, which can make like atoms differ, it has 51% on C3 (mostly p), 9% on C1 (mostly p) and 5% on Ca1 (mostly d), and 6% on the half of the atoms that is furthest from the defect.", "bonds_and_near_distances_that_change_most_Å_from_0_to_-1": ["Si1–C3 1.866 → 1.802", "C5–Ca1 2.898 → 2.958", "C3–Si2 1.852 → 1.800", "C3–Si3 1.852 → 1.800", "Si1–C5 1.910 → 1.937", "C6–Si3 1.878 → 1.904"], "columns": "atom | place at x = 0, in Å from the defect's middle | move to x = 1, in Å | moments at x = 0 and 1, in μB | Bader charges likewise", "nearest_atoms": ["Ca1 | 0.00 0.00 0.00 | -0.08 -0.03 0.04 | 0.19 0.09 | 1.38 1.36", "C1 | -0.01 -2.16 -0.55 | 0.00 -0.02 -0.01 | 0.06 0.02 | -2.76 -2.81", "C2 | -1.92 1.01 -0.59 | -0.02 0.02 -0.02 | 0.49 0.49 | -2.34 -2.33", "C3 | 1.91 1.02 -0.59 | -0.09 -0.05 0.03 | 0.49 0.01 | -2.33 -2.81", "C4 | -0.01 -0.08 2.28 | 0.00 0.00 0.04 | 0.01 0.01 | -2.80 -2.82", "C5 | -0.01 -0.08 -2.90 | 0.00 0.00 -0.01 | 0.04 0.02 | -2.80 -2.82", "Si1 | 1.60 0.84 -2.42 | 0.00 0.00 0.07 | 0.04 0.00 | 2.85 2.86", "Si2 | 1.57 2.67 0.20 | 0.02 -0.06 -0.04 | 0.04 0.00 | 2.87 2.88", "Si3 | 3.16 -0.10 0.20 | -0.04 0.04 -0.04 | 0.04 0.00 | 2.87 2.88", "C6 | 3.07 -0.09 2.07 | 0.00 0.00 -0.01 | 0.00 0.00 | -2.86 -2.86"]}, "curves_in_HSE06": {"columns": "x | Q in u½Å | the cell's energy in eV above its own minimum, of Ca_Si(0) | of Ca_Si(-1). Brackets mark a point that the curve leaves out, as one charge's electrons are changing their state there or before it, and a dash one that wasn't obtained.", "points": ["-2.91 | -3.16 | 2.582 | –", "-2.11 | -2.29 | 1.390 | –", "-1.38 | -1.49 | 0.598 | –", "-0.68 | -0.73 | 0.145 | (0.512)", "0.00 | 0.00 | 0.000 | (0.297)", "0.25 | 0.27 | 0.019 | 0.179", "0.50 | 0.54 | 0.076 | 0.082", "0.75 | 0.81 | 0.165 | 0.021", "1.00 | 1.09 | (0.272) | 0.000", "1.65 | 1.79 | (0.520) | 0.147", "2.31 | 2.50 | – | 0.605", "2.98 | 3.23 | – | 1.401", "3.69 | 4.00 | – | 2.598"]}, "host_crystal": {"primitive_cell_Å": ["3.0779 0.0000 0.0000", "-1.5390 2.6655 0.0000", "0.0000 0.0000 10.0772"], "supercell_matrix": [[0, 4, 0], [2, -1, -1], [-5, -2, 0]], "nearest_image_Å": 12.3, "means_over_directions_in_r²SCAN": {"optical_permittivity": 6.64, "static_permittivity": 10.0, "mean_longitudinal_optical_phonon_meV": 121}, "masses_of_one_band_and_valley_in_HSE06": {"electron": {"density_of_states": 0.35, "harmonic_mean": 0.34}, "hole": {"density_of_states": 1.6, "harmonic_mean": 0.68}}}, "notes_on_the_results": {"notes_with_values_in_HSE06_unless_they_name_another_method": ["In the search for starts Ca_Si(0) had another spin within 0.1 eV, so its spin is undecided.", "In HSE06 the range of the electron's barrier includes an extension from a point at which two orbitals seem to mix, which tends to be too high.", "In HSE06 the range of the hole's barrier includes an extension from a point at which two orbitals seem to mix, which tends to be too high.", "In HSE06 the curves leave out one or more points at or between the minima, from where the energy or slope breaks from their trend, so barriers beyond that are less sure."]}, "run_times": ["HSE06 relaxation and search for lower electronic states in our DFT code, 3 runs (160 atoms): 21 to 34 s each on one H200.", "HSE06 in our DFT code: both charges' relaxations, the points of both curves, and the searches for lower electronic states (160 atoms): 187 s on one H200.", "HSE06 relaxation of the perfect supercell, and band edges in the primitive cell, in our DFT code (160 atoms): 12 s on one H200.", "HSE06 electron–phonon couplings with the band edges in our DFT code (160 atoms): 110 s on one H200.", "DD-r²SCAN in our DFT code: both charges' relaxations, the points of both curves, and the searches for lower electronic states (160 atoms): 218 s on one H200.", "DD-r²SCAN relaxation of the perfect supercell, and band edges in the primitive cell, in our DFT code (160 atoms): 15 s on one H100.", "HISS in our DFT code: both charges' relaxations, the points of both curves, and the searches for lower electronic states (160 atoms): 245 s on one H200.", "HISS relaxation of the perfect supercell, and band edges in the primitive cell, in our DFT code (160 atoms): 33 s on one H200.", "r²SCAN in our DFT code: both charges' relaxations, the points of both curves, and the searches for lower electronic states (160 atoms): 906 s on 32 vCPUs (AMD EPYC).", "r²SCAN relaxation of the perfect supercell, and band edges in the primitive cell, in our DFT code (160 atoms): 17 s on 32 vCPUs (AMD EPYC)."]}